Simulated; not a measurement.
{"formula": "La6GeAs5", "space_group": "C2/m", "property": "plasma frequency and Fermi velocity", "method": {"name": "r²SCAN+rVV10", "program": "The DFT code and BoltzTraP2 26.3.1", "known_error": "In our tests on 28 metals, its plasma frequencies missed the measured ones by 13% in the median and were mostly too high, most of all in the magnets Fe and FeSn, at 1.7 and 2.6 times the measured."}, "notes": ["BoltzTraP2 interpolated the bands from 464 irreducible k-points. The sums over the Fermi surface are at 300 K, without spin–orbit coupling. The plasma frequency is Drude's, unscreened. All electrons are taken to have one mean free path λ, which isn't calculated. Correlations that make electrons heavier are left out."], "values": {"plasma_frequency_eV": 2.4, "rms_fermi_velocity_1e5_m_per_s": 3.28, "resistivity_times_mean_free_path_1e-16_ohm_m2": 29.8, "lowest_plasma_frequency_eV": 2.29, "highest_plasma_frequency_eV": 2.5, "resistivity_times_mean_free_path_along_best_axis_1e-16_ohm_m2": 27.6, "resistivity_times_mean_free_path_along_worst_axis_1e-16_ohm_m2": 32.2}, "structure": {"cell": {"a": 7.577, "b": 13.141, "c": 7.56, "beta": 109.57}, "sites": [["La", "4i", 0.2525, 0, 0.7483], ["La", "8j", 0.2484, 0.3317, 0.7498], ["Ge", "2a", 0, 0, 0], ["As", "2d", 0, 0.5, 0.5], ["As", "4g", 0, 0.3338, 0], ["As", "4h", 0, 0.1672, 0.5]], "relaxed_in": "r²SCAN+rVV10", "starting_structure": "a calculated one from the Alexandria database"}, "ground_state": {"method": "r²SCAN+rVV10", "program": "dft", "energy_above_hull_meV_per_atom": 59, "magnetic_order": "none"}, "notes_on_the_results": {"notes": ["The plasma frequency is 2.50 eV at 2° from c, 2.41 at 2° from the normal to the bc plane and 2.29 along b, with a root mean square of 2.40. On their own k-mesh, these sums have 0.61 states per eV and atom at the Fermi level.", "The resistivity times λ is 27.6 × 10⁻¹⁶ Ω m² at 8° from c, 30.0 at 8° from the normal to the bc plane and 32.2 along b, with a harmonic mean of 29.8."]}, "run_times": {"this_property": ["r²SCAN+rVV10 single point with band energies, 5 runs (12 atoms, 135 k-points): from 19 s (bands at 68 k-points) to 43 s (bands at 320 k-points) on 16 vCPUs (AMD EPYC), summing to 2.7 min.", "BoltzTraP2, band interpolation and Boltzmann transport, 3 runs (12 atoms, 6 bands): from 3 s (68 irreducible k-points) to 4 s (464 irreducible k-points) on 4 vCPUs (AMD EPYC), summing to 10 s.", "Together these used 44 vCPU-minutes."]}}